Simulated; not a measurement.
{"material": "amorphous Nb₀.₉Ga₀.₁O₂.₄ on InGaAs₂", "family": "amorphous insulators on silicon, germanium and other cubic channels", "design": {"channel": "InGaAs2", "host": "Nb", "guest": "Ga", "share": 0.1, "nitrogen": 0}, "what": "one cell of amorphous Nb₀.₉Ga₀.₁O₂.₄", "formula": "Ga3Nb27O72", "method": "Quenched from the melt with the learned potential PET-MAD, which also gave the vibrations, and relaxed with its cell in r²SCAN (our DFT code). The gap with vibrations is from one snapshot, so its difference from the gap at rest is noisy. A gap is at Γ. It passes over one filled level for every 20 anions, and up to as many empty ones that are spread over fewer than ten atoms. Our DFT code is version 0.2.0, and VASP is version 6.6.1, in our patched build r10. PET-MAD gives forces in two ways, as the gradient of its energy and by a quicker direct prediction, which needn't agree with it. This cell was quenched with the gradient, and the glasses in the method's own check against measurements with the direct forces. The optical permittivity is from r²SCAN in VASP.", "check_against_measurements": {"summary": "This method failed its check, against internal photoemission from one group on 12 channels and photoemission from seven groups on silicon. Between channels, a change in the insulator's conduction edge over the channel's valence edge was 0.68 eV off (root mean square), where 0.5 was allowed and predicting no change gives 0.70. A change of insulator was 0.69 eV off for electrons, against 0.64, and 0.87 for holes, against 0.92. Without silica, both were about twice as far off as predicting no change. Against internal photoemission, the conduction edges of insulators other than silica lay 0.5 eV too low on silicon, on average, and 0.5 eV too high on germanium. Barriers for holes were 0.7 eV too high on average, and Al₂O₃'s and HfO₂'s on silicon 0.9 to 2.3 eV too high. Nine of the alloy channels weren't compared, SiGe among them. The channel's gap, which the barrier for electrons subtracts, is unchecked, as are the density, the permittivity and the bonds.", "properties": {}}, "caveats": ["By our own rule, a cell is partly crystallised if its cations' strongest Bragg peak is over half a perfect crystal's. Glassy ones have 0.15 to 0.4 of it, and some lie between.", "The hybrid's gaps of these glasses can miss those of real films by about 2 eV either way. Silica's is 9.9 eV against a measured 8.9 (Afanas'ev and Stesmans, 2000)."], "quench_ps": 13.8, "partly_crystallised": false, "density_g_cm3": 4.011, "optical_permittivity_zz": 4.251, "gap_ev": {"r2scan": 3.598, "hse06": 4.625, "dielectric_dependent_pbe0": 5.255, "dielectric_dependent_pbe0_with_vibrations": 4.961}, "cations": {"Ga": {"anions_around": 4.667, "median_bond_angstrom": 1.878}, "Nb": {"anions_around": 5.222, "median_bond_angstrom": 1.928}}, "largest_force_left_ev_angstrom": 0.038, "structure_from_learned_potential": {"lattice_angstrom": [[11.827, 0.0, 0.0], [0.0, 11.827, 0.0], [0.0, 0.0, 11.827]], "sites_fractional": [["Ga", 0.8633, 0.3128, 0.0833], ["Nb", 0.8214, 0.7835, 0.0705], ["O", 0.2206, 0.2927, 0.2179], ["O", 0.0339, 0.0046, 0.0113], ["Nb", 0.2928, 0.0069, 0.0035], ["O", 0.1419, 0.234, 0.4189], ["O", 0.5448, 0.5139, 0.2104], ["Nb", 0.5607, 0.3448, 0.1892], ["O", 0.6689, 0.7746, 0.0807], ["O", 0.9393, 0.969, 0.5026], ["Ga", 0.7919, 0.036, 0.2063], ["O", 0.969, 0.7896, 0.7555], ["O", 0.9406, 0.6018, 0.3863], ["O", 0.8351, 0.4402, 0.9815], ["Nb", 0.5376, 0.7003, 0.9967], ["Nb", 0.7227, 0.4758, 0.8849], ["O", 0.3045, 0.834, 0.4559], ["O", 0.6522, 0.5899, 0.973], ["O", 0.433, 0.2558, 0.871], ["O", 0.3554, 0.9944, 0.6052], ["Nb", 0.3985, 0.7144, 0.5328], ["O", 0.0231, 0.783, 0.0653], ["O", 0.8818, 0.2277, 0.9366], ["O", 0.9238, 0.0695, 0.8137], ["O", 0.7782, 0.9496, 0.9676], ["O", 0.9465, 0.5943, 0.6517], ["O", 0.0748, 0.0738, 0.2221], ["O", 0.7638, 0.58, 0.773], ["Nb", 0.4992, 0.0316, 0.2173], ["O", 0.3961, 0.3714, 0.5336], ["Nb", 0.1887, 0.1511, 0.2909], ["Nb", 0.9323, 0.5451, 0.2405], ["O", 0.5421, 0.8257, 0.9031], ["Nb", 0.5745, 0.2374, 0.8066], ["Nb", 0.0309, 0.5958, 0.5297], ["O", 0.5159, 0.1857, 0.2143], ["O", 0.1845, 0.5565, 0.5707], ["O", 0.0157, 0.4301, 0.482], ["O", 0.4279, 0.1476, 0.4573], ["Nb", 0.5137, 0.2671, 0.4883], ["Nb", 0.2611, 0.9082, 0.7247], ["O", 0.0628, 0.7518, 0.5114], ["O", 0.4452, 0.7223, 0.129], ["O", 0.8115, 0.0785, 0.3467], ["Nb", 0.4158, 0.5997, 0.231], ["O", 0.2493, 0.4074, 0.9856], ["O", 0.694, 0.3213, 0.121], ["O", 0.7347, 0.3167, 0.8016], ["O", 0.0877, 0.6135, 0.8939], ["O", 0.9807, 0.294, 0.6956], ["Nb", 0.8285, 0.7254, 0.7291], ["O", 0.4835, 0.951, 0.3577], ["Nb", 0.0648, 0.9103, 0.1616], ["Nb", 0.6913, 0.8249, 0.4885], ["O", 0.2135, 0.905, 0.1063], ["O", 0.725, 0.8387, 0.7617], ["Nb", 0.1619, 0.4012, 0.1179], ["O", 0.9274, 0.2009, 0.5007], ["O", 0.67, 0.2116, 0.4754], ["Nb", 0.8976, 0.063, 0.9715], ["O", 0.3342, 0.7793, 0.675], ["O", 0.6141, 0.0855, 0.8429], ["O", 0.1761, 0.8382, 0.8526], ["O", 0.2968, 0.5173, 0.1885], ["O", 0.3187, 0.0059, 0.843], ["O", 0.4557, 0.3617, 0.0729], ["O", 0.8722, 0.406, 0.2232], ["Nb", 0.3475, 0.9882, 0.4483], ["O", 0.0778, 0.5297, 0.1831], ["Nb", 0.0511, 0.2943, 0.5382], ["O", 0.07, 0.8658, 0.3107], ["O", 0.137, 0.9359, 0.6347], ["O", 0.4364, 0.5769, 0.9495], ["O", 0.1859, 0.0253, 0.4298], ["O", 0.8515, 0.1452, 0.1137], ["O", 0.2485, 0.1393, 0.0427], ["O", 0.5703, 0.4066, 0.8735], ["O", 0.3237, 0.0684, 0.279], ["O", 0.405, 0.5787, 0.6025], ["O", 0.7032, 0.9754, 0.5284], ["Nb", 0.8683, 0.2176, 0.7681], ["Nb", 0.0721, 0.9082, 0.4804], ["Ga", 0.6553, 0.9346, 0.8648], ["O", 0.0315, 0.3312, 0.081], ["O", 0.3987, 0.6451, 0.381], ["O", 0.5432, 0.7707, 0.5362], ["O", 0.544, 0.2515, 0.6576], ["O", 0.8493, 0.6519, 0.1575], ["O", 0.6453, 0.9971, 0.1837], ["O", 0.1869, 0.3297, 0.6245], ["Nb", 0.7902, 0.1129, 0.4957], ["Nb", 0.2947, 0.4478, 0.6274], ["O", 0.8633, 0.7328, 0.9269], ["O", 0.3373, 0.4447, 0.7772], ["Nb", 0.0465, 0.7515, 0.8992], ["O", 0.7808, 0.1444, 0.6636], ["Nb", 0.4016, 0.4173, 0.9265], ["O", 0.5428, 0.3499, 0.3558], ["O", 0.4351, 0.9882, 0.0757], ["O", 0.798, 0.7372, 0.5713], ["O", 0.8817, 0.9133, 0.1609], ["O", 0.7169, 0.8048, 0.3464]]}, "structure_after_r2scan": {"lattice_angstrom": [[11.478, -0.107, 0.093], [-0.107, 11.666, -0.262], [0.093, -0.262, 11.972]], "sites_fractional": [["Ga", 0.855, 0.3118, 0.0789], ["Nb", 0.8104, 0.776, 0.0834], ["O", 0.2116, 0.2844, 0.197], ["O", 0.017, 0.9661, 0.0093], ["Nb", 0.2852, 0.9855, 0.9812], ["O", 0.1124, 0.2519, 0.4026], ["O", 0.5359, 0.506, 0.2335], ["Nb", 0.5529, 0.3402, 0.177], ["O", 0.6538, 0.7864, 0.0872], ["O", 0.9049, 0.9259, 0.5092], ["Ga", 0.7954, 0.0475, 0.2203], ["O", 0.9775, 0.8059, 0.7729], ["O", 0.9475, 0.5831, 0.3919], ["O", 0.8386, 0.4444, 0.9837], ["Nb", 0.528, 0.6993, 0.9906], ["Nb", 0.7271, 0.4763, 0.886], ["O", 0.3052, 0.8466, 0.4676], ["O", 0.6499, 0.5917, 0.9797], ["O", 0.4262, 0.2574, 0.8637], ["O", 0.3495, 0.0251, 0.6002], ["Nb", 0.4122, 0.7309, 0.5298], ["O", 0.0103, 0.7657, 0.0858], ["O", 0.8617, 0.2198, 0.9383], ["O", 0.9387, 0.0656, 0.8216], ["O", 0.7619, 0.9588, 0.9677], ["O", 0.9702, 0.6034, 0.6724], ["O", 0.0615, 0.0675, 0.2173], ["O", 0.77, 0.5813, 0.7793], ["Nb", 0.4799, 0.0376, 0.2071], ["O", 0.4301, 0.3765, 0.5158], ["Nb", 0.17, 0.1614, 0.2869], ["Nb", 0.92, 0.5428, 0.2429], ["O", 0.5346, 0.8241, 0.8996], ["Nb", 0.577, 0.2365, 0.7975], ["Nb", 0.0322, 0.5847, 0.5374], ["O", 0.4746, 0.1968, 0.1757], ["O", 0.1868, 0.5354, 0.5529], ["O", 0.9814, 0.4149, 0.5233], ["O", 0.4697, 0.1304, 0.4432], ["Nb", 0.5473, 0.2619, 0.4791], ["Nb", 0.2752, 0.9364, 0.7135], ["O", 0.074, 0.7456, 0.5132], ["O", 0.4339, 0.7065, 0.1254], ["O", 0.8399, 0.0941, 0.3564], ["Nb", 0.4074, 0.5969, 0.2356], ["O", 0.2377, 0.4147, 0.973], ["O", 0.6844, 0.3139, 0.0981], ["O", 0.7411, 0.3176, 0.7992], ["O", 0.1112, 0.6524, 0.9004], ["O", 0.9987, 0.2968, 0.7186], ["Nb", 0.8388, 0.7275, 0.7396], ["O", 0.4503, 0.9366, 0.3261], ["Nb", 0.0605, 0.8988, 0.1735], ["Nb", 0.7294, 0.8295, 0.4975], ["O", 0.2074, 0.895, 0.1075], ["O", 0.7275, 0.8424, 0.7566], ["Nb", 0.1561, 0.4026, 0.1083], ["O", 0.9674, 0.1487, 0.5459], ["O", 0.7106, 0.2346, 0.4956], ["Nb", 0.8924, 0.0555, 0.9751], ["O", 0.3487, 0.8025, 0.6745], ["O", 0.6075, 0.0858, 0.8381], ["O", 0.1875, 0.8816, 0.8685], ["O", 0.282, 0.5084, 0.2018], ["O", 0.3525, 0.0148, 0.8332], ["O", 0.4516, 0.3916, 0.0617], ["O", 0.8605, 0.3997, 0.2227], ["Nb", 0.3398, 0.0007, 0.4388], ["O", 0.0629, 0.5306, 0.1707], ["Nb", 0.056, 0.2872, 0.5588], ["O", 0.0658, 0.8604, 0.3218], ["O", 0.1296, 0.9437, 0.636], ["O", 0.4304, 0.5834, 0.9245], ["O", 0.1736, 0.0291, 0.4327], ["O", 0.8576, 0.1449, 0.1176], ["O", 0.2273, 0.1159, 0.0165], ["O", 0.57, 0.4087, 0.8633], ["O", 0.3168, 0.0907, 0.2897], ["O", 0.4071, 0.5928, 0.5956], ["O", 0.6894, 0.9886, 0.514], ["Nb", 0.8782, 0.209, 0.7753], ["Nb", 0.0627, 0.9009, 0.4914], ["Ga", 0.6456, 0.935, 0.8596], ["O", 0.0243, 0.3266, 0.0706], ["O", 0.3944, 0.6595, 0.381], ["O", 0.565, 0.7786, 0.5294], ["O", 0.5434, 0.2435, 0.6522], ["O", 0.8249, 0.6453, 0.1697], ["O", 0.6385, 0.0307, 0.2062], ["O", 0.2119, 0.3121, 0.6019], ["Nb", 0.8058, 0.1052, 0.5076], ["Nb", 0.3164, 0.4458, 0.6098], ["O", 0.8605, 0.7422, 0.9349], ["O", 0.3431, 0.4407, 0.7572], ["Nb", 0.0508, 0.7841, 0.9175], ["O", 0.7802, 0.133, 0.6762], ["Nb", 0.397, 0.4156, 0.9161], ["O", 0.577, 0.3195, 0.3373], ["O", 0.4277, 0.9753, 0.0706], ["O", 0.8129, 0.7217, 0.5821], ["O", 0.8673, 0.9107, 0.1725], ["O", 0.7449, 0.7934, 0.3583]]}, "run_times": ["r²SCAN and HSE06 on the channel's crystal in our DFT code (8 atoms): 279 s on 16 vCPUs (AMD EPYC).", "melt and quench of the insulator on the channel with PET-MAD, 10 runs (236 atoms): 868 to 1,286 s each on 16 vCPUs (AMD EPYC).", "r²SCAN relaxation of the stack in our DFT code, 10 runs (236 atoms): 397 to 866 s each on 16 vCPUs (AMD EPYC, Intel Xeon).", "melt, quench and vibrations of the glass with PET-MAD, on its energy's gradient, 6 runs (102 atoms): 3,285 to 3,329 s each on 4 vCPUs (AMD EPYC).", "r²SCAN relaxation of the glass in our DFT code, 6 runs (102 atoms): 168 to 467 s each on 16 vCPUs (AMD EPYC, Intel Xeon).", "levels of the glass in our DFT code, once with HSE06 and twice with dielectric-dependent PBE0, 6 runs (102 atoms): 267 to 766 s each on 16 vCPUs (AMD EPYC, Intel Xeon)."]}